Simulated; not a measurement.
{"formula": "Sr2NiAgP2", "space_group": "P-6m2", "property": "optical response and colour of a metal", "method": {"name": "r²SCAN", "program": "dft", "known_error": "In our tests on 21 metals, its reflectance near 633 nm missed the measured one by 4 percentage points in the median, but by 19 to 28 in copper, TiN and AuAl₂, and in an earlier test by 38 in VN."}, "notes": ["The spectrum is that of independent particles, without local fields or spin–orbit coupling. The free electrons' damping isn't calculated, but taken as 0.1 eV. The transitions between bands are smeared by 0.1 eV, and their lifetimes, which would smooth peaks and dips, are left out.", "A reflectance is a flat surface's at normal incidence, and the colour is that of its mirror reflection in daylight. They and ε are means over polarisations. The film is free-standing and has that mean ε, and the sunlight is AM1.5G. The sphere is far smaller than the wavelength, and a value for a range is a mean over photon energy. The dip is the lowest clear local minimum from 390 to 750 nm, and its place is only rough.", "The lowest plasmon is taken as the first energy at which ε₁ rises through zero with an ε₂ under 2, or under 5 if that zero is sharp. The strongest peak of energy loss can lie far higher. Over 8 eV ε₁ often grazes zero, so the plasmon can be many eV wide, and another zero could have counted. Its energy hasn't been tested against measurement."], "structure": {"cell": {"a": 4.15, "c": 8.74}, "sites": [["Sr", "2g", 0, 0, 0.2373], ["Ni", "1c", "1/3", "2/3", 0], ["Ag", "1f", "2/3", "1/3", 0.5], ["P", "1d", "1/3", "2/3", 0.5], ["P", "1e", "2/3", "1/3", 0]], "relaxed_in": "r²SCAN", "starting_structure": "a calculated one from the Open Quantum Materials Database"}, "values": {"unscreened_plasma_energy_of_free_electrons_eV": 3.39, "least_unscreened_plasma_energy_over_polarisations_eV": 0.36, "polarisation_of_plasmon_and_onset": "across c", "lowest_plasmon_eV": 13.36, "interband_onset_eV": 0.33, "reflectance_percent": {"450 nm": 33, "550 nm": 35, "633 nm": 30, "650 nm": 27}, "permittivity_at_633_nm": {"ε1": 7.6, "ε2": 6.0}, "dip_in_reflectance": {"wavelength_nm": 690, "reflectance_percent": 24}, "interband_ε2": {"0.5 eV": 14, "0.75 eV": 19, "1 eV": 4.0, "1.25 eV": 5.4, "1.5 eV": 4.9, "2 eV": 6.6, "3 eV": 7.1, "5 eV": 6.7}, "colour_CIELAB": {"L*": 64, "a*": -1, "b*": 1, "C*": 2}, "sunlight_absorbed_by_an_opaque_piece_percent": 60, "daylight_through_a_10_nm_film_percent": 47, "width_of_hyperbolic_range_eV": 0.48, "absorption_of_a_small_sphere_in_water_um2_per_um3": {"400 to 700 nm": 16, "700 to 1350 nm": 12}, "mean_interband_ε2_from_800_to_2500_nm": 10}, "ground_state": {"method": "r²SCAN", "program": "dft", "energy_above_hull_meV_per_atom": 96, "magnetic_order": "none"}, "notes_on_the_results": {"notes": ["The free electrons' plasma energy is 3.39 eV (4.1 across c and 0.4 along c). The plasmon is given for light polarised across c, where the crystal conducts best. That polarisation's ε₁ first rises through zero at 1.63 eV, but with an ε₂ of 5.4 that is too damped to count as a plasmon. The lowest zero that is sharp, or has little loss, is the plasmon at 13.36 eV.", "Up to 8 eV, the mean ε₂ of the transitions between bands has local peaks of 31 at 0.6 eV, 8.4 at 2.2 eV, 8.3 at 3.9 eV and 6.7 at 5.0 eV. For light polarised across c, the ε₂ of the transitions between bands first reaches 1 at 0.33 eV. A clear window, in which it stays under 1 just above the plasmon, is looked for only where the plasmon lies under 5 eV.", "At 633 nm, depending on the polarisation, it reflects 28% across c and 33% along c, a contrast of 5 points.", "Between 0.5 and 5 eV, a small sphere of it in water absorbs with its most prominent peak at 1.39 eV, where its cross-section for each volume is 19 μm² per μm³ and ε is −2.7 + 5.5i for the polarisation that absorbs most. By 5 eV that cross-section has risen further, to 46. The sphere's plasmon needs ε₁ near −3.5 and a small ε₂.", "From 0.73 eV to 1.21 eV the crystal is hyperbolic: ε₁ is negative for one polarisation and positive for another, and in both larger in size than ε₂. The loss matters least at 0.92 eV, where ε is −21 + 8.6i across c and 11 + 0.28i along c. Its lower end is set by the negative ε₁, and just beyond it ε is −38 + 40i across c. Its upper end is set by the negative ε₁, and just beyond it ε is −6.6 + 6.7i across c."]}, "run_times": {"this_property": ["r²SCAN single point with independent-particle optics (6 atoms, 605 k-points, 87 bands, k·p interpolation between the k-points): 53 s on 4 vCPUs (AMD EPYC)."]}}